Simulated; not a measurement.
{"film": "amorphous In–Ga–Zn oxide (In:Ga:Zn = 3:1:1)", "defect": "one H in an oxygen vacancy", "method": "Plane-wave PAW DFT in VASP 6.6.1, with the potentials In_d, Ga_d_GW, Zn, O and H, at 450 eV, in a periodic amorphous cell of about 72 metal atoms, made self-consistent at the one k-point (¼, ¼, ¼). Each run begins with a rough one in PBEsol, which in a charged cell gives a BRMIX warning, as it starts from neutral atoms. Every run is a single point at a structure that r²SCAN relaxed in our DFT code, in a cell that a learned potential had quenched. A defect's structure is a minimum from a search about one site. It needn't be the lowest there, nor its charge the stable one. The cell has one defect for about 100 O, and a uniform background cancels any charge. Its O are matched to the perfect film's by the least movement, which also names any vacant site, and a distance from the defect is from the nearest of that site and its H. r²SCAN and LAK are meta-GGAs, and HSE06 is a screened hybrid. A shift is a core electron's binding energy, as XPS sees it, less its element's mean in the perfect cell. An initial-state shift has no hole, and is that of the depth of r²SCAN's 1s level, for the metals too. A shift with the hole comes from the cost in total energy of taking an electron from one atom's O 1s, In 3d, Ga 2p or Zn 2p shell and out of the cell, while the valence electrons relax, without spin, and the atoms and the other core electrons are held. That cost less the 1s level's depth is set against its mean over eight O, or two atoms of that metal, drawn at random from the perfect cell, and the difference is added to the initial-state shift. A defect's cell is aligned with the perfect one on the levels of the half of the atoms that lie furthest from the defect. The atoms described are any hydroxyl's O, the nearest metal to any H on metal and, where electrons are trapped, the nearby metal or pair of metals whose spheres gain most s electrons in r²SCAN. Beside an H, those must also match the metals that hold the electrons in our DFT code. If that leaves no O or no metal, the most changed one is added, which is that within 4 Å whose 1s level the defect moves most, up or down. In, Ga and Zn count as bonded to O within 2.65, 2.35 and 2.5 Å, and to H within 2.45, 2.2 and 2.25, and H to O within 1.3.", "film's_making": "The film is modelled by 8 cubic, periodic and stoichiometric cells of 168 atoms, with no surface and no hydrogen of their own. A learned potential cooled each from a melt, at 10 K/ps from 1,900 to 700 K, at no pressure. r²SCAN relaxed the cells to zero pressure, though a cube keeps a shear stress of about 1 GPa, and aged them: it put a vacancy (neutral, and +2) or a proton at each O, or a hydride beside each metal atom, relaxed, undid that and relaxed again, and kept any form that was over 0.04 eV lower with no O–O or metal–metal bond. A wider search can still find lower ones. A sputtered or ALD film isn't made so, and its structure may differ.", "known_errors": "An initial-state shift can have the wrong sign beside a defect: in our first 450 or so defects, r²SCAN's hole added 0.4 to 1.0 eV at a hydroxyl, and took 0.3 to 1.0 eV from a metal with trapped electrons, 0.2 ± 0.1 from a hydride's metal and 0.1 ± 0.2 from an O beside a vacancy. Beside a charged defect that was alone, with no free carriers, the shifts would be roughly 0.2 eV higher for each positive charge and lower for each negative one, which can be 100% of them, and that isn't added. The few drawn atoms leave the zero of the shifts with a hole unsure by about 0.04 eV, or 8% of a shift of 0.5 eV. In five defects' cells, a cutoff of 600 eV or four k-points moved r²SCAN's shifts by at most 0.01 eV, or 2% of their mean size. Between gases, such shifts were within about 5% of those of PySCF with all electrons, though each metal had only two or three gases. No larger cell was tried, and no second code has repeated a film.", "lab_check": "Against hydroxyls' measured O 1s shifts in eight crystalline hydroxides and oxyhydroxides, r²SCAN's were 14% (0.16 eV) off on average, mostly too small, which passes our bar of 25%. LAK's and HSE06's were 12% off. In amorphous InGaZnO₄, ZnGa₂O₄ and ZnAl₂O₄, seven separations of O 1s from a metal's line, less the same in that metal's own oxide, were 92% (0.23 eV) off in r²SCAN, which misses that bar, though the sources themselves scatter by 0.1 to 0.3 eV. The shifts of metal–metal bonds in GaSe and InSe had the right sign and were 33% too small, but are too few for a test. No shift at a vacancy or a hydride was checked.", "series": "XPS shifts: single H atoms in oxygen vacancies in amorphous In–Ga–Zn oxide (In:Ga:Zn = 3:1:1)", "cell": {"name": "cell 6, site 84, from a later search", "atoms_with_no_defect": "In42 Ga14 Zn14 O98", "side_Å": 13.04, "film's_density_g/cm³": 6.27}, "charge": "−1", "hydrogen_is": "H on metal", "metals_about_the_vacant_site_in_the_perfect_film": "In4", "atoms_within_4_Å_of_the_defect_or_described_below,_by_their_numbers_in_this_cell,_xyz_in_Å": "the vacant site: -2.17 0.47 0.23; H 167: 0.00 0.00 0.00; In 16: -0.28 1.57 -0.73; In 36: -2.37 -0.25 1.85; Zn 59: 1.01 -1.56 -0.72; In 22: -3.76 1.62 -0.16; O 115: -0.91 -2.17 -0.54; O 156: 2.18 -0.99 0.77; O 84: -3.43 0.55 -2.00; In 15: -2.31 -1.25 -1.73; O 105: -0.21 -0.34 2.60; O 165: -0.81 0.35 -2.50; O 131: 0.81 2.40 0.84; O 97: -2.00 2.79 -1.11; In 33: 1.71 0.79 1.93; O 118: 1.94 -0.41 -2.09; O 134: -4.15 0.82 2.83; O 101: -4.03 -1.73 1.87; O 72: 1.30 2.59 -1.71; Ga 49: 0.68 -0.32 -3.39; O 98: -3.71 3.45 1.10; In 24: 1.37 -2.06 2.47; O 136: -5.73 0.78 0.16; O 86: -4.26 -2.09 -1.15; O 78: -1.75 2.71 3.15; In 29: -2.16 1.81 -3.27; Ga 50: 2.53 2.83 -0.30; Ga 43: -2.36 4.31 0.00; O 152: 1.35 -3.53 -1.11; O 81: 3.35 1.82 1.03; O 100: 0.29 -3.57 1.67; Ga 55: -0.43 -3.96 -0.11", "about_this_form": ["In r²SCAN this form's highest filled level lies over the conduction edge or within 0.3 eV of it, so in a larger cell the band may take its electrons.", "Its H is bonded as at charge +1, and metals nearby trap the two further electrons. Except in Ga-rich films with no In, such forms nearly always lie over their site's form at +1 in HSE06, even with the Fermi level at the conduction edge."], "atoms": [{"line": "O 1s of atom 131", "is": "the most changed O within 4 Å", "neighbours_(and_how_many_O_each_metal_has)": "In at 2.09 Å (4 O), In at 2.10 Å (5 O), Ga at 2.10 Å (5 O), In at 2.15 Å (6 O)", "from_the_defect_Å": 2.67, "in_the_perfect_film": "In at 2.00 Å (5 O), In at 2.10 Å (6 O), In at 2.13 Å (5 O), Ga at 2.31 Å (5 O)", "moved_from_there_Å": 0.29, "initial-state_shift_in_r²SCAN_eV": -0.22, "of_which_the_change_from_the_perfect_film_eV": -0.37, "shift_with_the_hole_eV": {"r²SCAN": -0.22, "LAK": -0.24, "HSE06": -0.23}}, {"line": "In 3d of atom 16", "is": "the nearest metal to an H on metal", "neighbours": "O at 2.09, 2.12, 2.14 and 2.21 Å; H at 1.75 Å; nearest metal Ga at 3.11 Å", "from_the_defect_Å": 1.75, "in_the_perfect_film": "O at 2.00, 2.10, 2.12, 2.19 and 2.23 Å; nearest metal In at 3.14 Å", "moved_from_there_Å": 0.29, "initial-state_shift_in_r²SCAN_eV": 0.06, "of_which_the_change_from_the_perfect_film_eV": -0.27, "shift_with_the_hole_eV": {"r²SCAN": -0.14, "LAK": -0.16, "HSE06": -0.16}}, {"line": "In 3d of atom 36", "is": "a metal with a share of the trapped electrons", "neighbours": "O at 2.23, 2.29, 2.30 and 2.39 Å; nearest metal In at 3.07 Å", "from_the_defect_Å": 1.78, "in_the_perfect_film": "O at 2.10, 2.12, 2.14, 2.26 and 2.26 Å; nearest metal Ga at 3.19 Å", "moved_from_there_Å": 0.37, "s_electrons_gained_in_r²SCAN": 0.16, "initial-state_shift_in_r²SCAN_eV": 0.5, "of_which_the_change_from_the_perfect_film_eV": 0.05, "shift_with_the_hole_eV": {"r²SCAN": -0.21, "LAK": -0.17, "HSE06": -0.23}}, {"line": "In 3d of atom 22", "is": "a metal with a share of the trapped electrons", "neighbours": "O at 2.15, 2.17, 2.23, 2.32 and 2.33 Å; nearest metal Ga at 3.03 Å", "from_the_defect_Å": 1.99, "in_the_perfect_film": "O at 2.13, 2.14, 2.18, 2.20, 2.22 and 2.26 Å; nearest metal Ga at 3.00 Å", "moved_from_there_Å": 0.26, "s_electrons_gained_in_r²SCAN": 0.07, "initial-state_shift_in_r²SCAN_eV": 0.35, "of_which_the_change_from_the_perfect_film_eV": 0.31, "shift_with_the_hole_eV": {"r²SCAN": -0.24, "LAK": -0.23, "HSE06": -0.27}}], "other_atoms_within_4_Å": {"columns": "the atom (and its neighbours), its distance from the defect in Å, its initial-state shift in r²SCAN, and the change in that from the perfect film, in eV", "rows": ["Zn 59 (4 O and 1 H, was 4 O) 1.99 0.01 -0.06", "O 115 (InGaZn) 2.41 -0.31 -0.05", "O 156 (In3Zn) 2.51 -0.25 -0.10", "O 84 (In3Zn) 2.56 0.14 0.21", "In 15 (5 O, was 6 O) 2.61 0.16 0.22", "O 105 (In4) 2.63 -0.28 -0.16", "O 165 (In3Ga) 2.65 0.35 -0.28", "O 97 (In3Ga) 2.69 0.61 0.17", "In 33 (6 O) 2.70 -0.36 0.08", "O 118 (Ga2Zn) 2.88 0.04 -0.07", "O 134 (In3Ga) 3.29 -0.17 -0.23", "O 101 (In2Ga) 3.31 -0.19 -0.22", "O 72 (In2Ga) 3.36 0.10 -0.04", "Ga 49 (4 O) 3.47 -0.09 -0.05", "O 98 (In3Ga) 3.47 0.46 -0.09", "In 24 (6 O) 3.50 -0.19 0.00", "O 136 (In4) 3.57 0.28 -0.14", "O 86 (In3Ga) 3.58 0.22 -0.03", "O 78 (In3) 3.71 -0.09 -0.03", "In 29 (6 O) 3.75 0.12 0.06", "Ga 50 (5 O) 3.81 -0.07 -0.10", "Ga 43 (4 O) 3.85 0.38 0.01", "O 152 (In2GaZn) 3.94 -0.27 -0.11", "O 81 (In2Ga) 3.95 -0.32 -0.11", "O 100 (InGa2) 3.95 -0.05 -0.08", "Ga 55 (6 O, was 5 O) 3.98 0.01 -0.09"]}, "initial-state_shifts_in_r²SCAN_of_the_cell's_97_O": {"mean_change_from_the_perfect_film_of_the_18_within_4_Å_eV": -0.1, "greatest_eV": {"here": 0.82, "at_the_same_sites_in_the_perfect_film": 0.77}, "number_over_+0.8_eV": {"here": 1, "at_the_same_sites_in_the_perfect_film": 0}}, "rough_addition_to_the_shifts_beside_the_defect_if_it_were_alone,_with_no_background_or_free_carriers,_as_a_point_charge_in_the_film's_calculated_static_permittivity_eV": -0.18, "mean_seconds_for_one_hole_on_16_vCPUs,_with_the_last_two_starting_from_r²SCAN's_orbitals": {"the start in PBEsol": 269, "r²SCAN": 458, "LAK": 665, "HSE06": 2991}, "run_times": ["r²SCAN ground state, with core levels and field gradients, in VASP, 2 runs (168 atoms): 701 to 889 s each on 16 vCPUs (AMD EPYC, Intel Xeon).", "single points with a core hole in r²SCAN, then LAK, then HSE06, in VASP, 4 runs (168 atoms): 3,927 to 4,727 s each on 16 vCPUs (AMD EPYC, Intel Xeon).", "LAK ground state, with core levels and field gradients, in VASP (168 atoms): 886 s on 16 vCPUs (AMD EPYC).", "HSE06 ground state, with core levels and field gradients, in VASP (168 atoms): 2,268 s on 16 vCPUs (AMD EPYC)."]}